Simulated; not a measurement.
{"formula": "MgCu5", "space_group": "R32", "property": "Bader charges", "method": {"name": "r²SCAN, with Bader's analysis of the density", "program": "our DFT code", "known_error": "In our tests on over 100 crystals, our DFT code's and VASP's mean charges of an element differed by 0.01 e in the median, and by about 0.3 e at most, in perchlorates, where our DFT code's match a calculation with all the electrons."}, "notes": ["Sites are numbered by element in the order of the structure's list, and are given only where an element's atoms differ by 0.05 e or more.", "A Bader charge is not an oxidation state: in a salt it's usually smaller, and in an alloy it also counts how the atoms share the space.", "Our own script averages the atoms' charges, and gives any maximum of the density on a bond between two like atoms of a non-metal or metalloid to those atoms.", "Electrons between the atoms, as in an electride, count as an atom's unless the density has a maximum there."], "structure": {"cell": {"a": 4.505, "c": 12.682}, "sites": [["Mg", "3a", 0, 0, 0], ["Cu", "6c", 0, 0, 0.3301], ["Cu", "9e", 0.3226, 0, 0.5]], "relaxed_in": "r²SCAN", "starting_structure": "a calculated one from the Materials Project"}, "values": {"mean_charges_e": {"Mg": 1.58, "Cu": -0.32}, "charges_of_unlike_sites_e": {"Cu1": -0.41, "Cu2": -0.25}, "mean_basin_volumes_Å3": {"Mg": 5.1, "Cu": 13.8}}, "ground_state": {"method": "r²SCAN", "program": "our DFT code", "energy_above_hull_meV_per_atom": 63, "magnetic_order": "none"}, "notes_on_the_results": {"notes": ["The remaining notes are on the crystal's structure and ground state.", "Another structure of this formula, one built by analogy with a form of MgAu₅, in space group P-62m, lies 11 meV per atom below the crystal."]}, "run_times": {"this_property": ["Our DFT code, r²SCAN single point with Bader charges (6 atoms, 11×11×11 k-mesh): 44 s on 4 vCPUs (Intel Xeon)."]}}